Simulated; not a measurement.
{"formula": "In3TiBr6", "space_group": "P2_1/c", "property": "relaxed structure and formation energy", "method": {"name": "r²SCAN+U+rVV10 (U = 1.4 eV on Ti)", "program": "dft", "known_error": "On oxides and halides with a U in our tests, it missed measured formation enthalpies by 0.03 eV per atom and volumes by 2% on average. Its competing phases and elements may have used any of our builds. Put on one zero, their energies agreed within 0.13 meV per atom in nine of ten, but about one magnetic run in fifty ended in another state."}, "notes": ["The hull is built from a list of measured and predicted phases of these elements, in the same method. Most of those were relaxed by a learned potential and then loosely by DFT, which in a few left the potential's cell as it was.", "The energies of the metals with a U, and of O₂, F₂ and Cl₂, each have a shift that is fitted to measured formation enthalpies.", "A label such as In1 counts that element's sites, in the structure's order.", "The formation energy is relative to fcc In, Ti's fitted energy and solid Br₂.", "Our list of phases has no other structure of this formula, so none was compared.", "In our tests on five chlorides and bromides, the gap in r²SCAN with a U was up to 1.5 eV too narrow.", "r²SCAN+U+rVV10 can choose the wrong magnetic order, or give one to a crystal that really has none.", "A U can give moments to a compound with one d electron that really has none, as it does the metal SrVO₃, and VO₂, whose ions really pair."], "caution": "Some of these results are doubtful; see the notes after them.", "values": {"formation_energy_eV_per_atom": -0.995, "energy_above_hull_meV_per_atom": 23, "band_gap_eV": 1.29, "gap_is_direct": false, "least_direct_gap_eV": 1.34, "density_g_per_cm3": 4.61, "volume_Å3_per_atom": 31.42, "magnetic_order": "ferromagnetic", "kind_of_order_is_decided_in_this_method": false, "net_moment_μB_per_formula_unit": 1.0, "dimensions_of_bonding": 3, "is_polar": false, "nearest_neighbours_Å": {"Ti–Br": 2.57, "In–Br": 3.14}, "neighbours": {"In1": "6 Br (2 at 3.18, 2 at 3.28 and 2 at 3.31 Å) [InBr₆ octahedron, angles 74 to 106°]", "In2": "7 Br at 3.14 to 3.58 Å [1 more Br at 4.14 Å]", "Ti": "6 Br (2 at 2.57, 2 at 2.61 and 2 at 2.63 Å) [TiBr₆ octahedron]", "Br1": "1 Ti at 2.63 Å and 4 In at 3.19 to 3.58 Å", "Br2": "1 Ti at 2.57 Å and 3 In (1 at 3.29, 1 at 3.31 and 1 at 3.45 Å)", "Br3": "1 Ti at 2.61 Å and 3 In (1 at 3.14, 1 at 3.18 and 1 at 3.29 Å)"}, "shortest_distances_of_other_pairs_Å": {"In–In": 3.91}, "lowest_mixture_of_other_formulas": [{"formula": "InBr", "space_group": "Cmcm", "share_of_atoms": 0.6, "formation_energy_eV_per_atom": -0.741, "structure_is_from": "the Materials Project"}, {"formula": "TiBr3", "space_group": "P-1", "share_of_atoms": 0.4, "formation_energy_eV_per_atom": -1.432, "structure_is_from": "the Materials Project"}], "energy_above_that_mixture_meV_per_atom": 23}, "structure": {"cell": {"a": 7.002, "b": 8.615, "c": 11.815, "beta": 118.17}, "sites": [["In", "2a", 0, 0, 0], ["In", "4e", 0.1881, 0.0881, 0.7429], ["Ti", "2d", 0.5, 0, 0.5], ["Br", "4e", 0.1508, 0.15, 0.4667], ["Br", "4e", 0.287, 0.7445, 0.4246], ["Br", "4e", 0.4163, 0.0714, 0.2662]], "relaxed_in": "r²SCAN+U+rVV10 (U = 1.4 eV on Ti)", "before_relaxation": {"source": "a calculated one from the Alexandria database", "space_group": "P2_1/c", "cell": {"a": 7.367, "b": 8.47, "c": 12.691, "beta": 120.78}, "sites": [["In", "2a", 0, 0, 0], ["In", "4e", 0.1954, 0.0831, 0.7304], ["Ti", "2d", 0.5, 0, 0.5], ["Br", "4e", 0.1671, 0.1578, 0.4638], ["Br", "4e", 0.2781, 0.7417, 0.4283], ["Br", "4e", 0.4034, 0.0582, 0.2755]]}}, "notes_on_the_results": {"notes": ["DFT reaches this structure both by itself and after a learned potential has taken the relaxation's first steps. No distortion of lower symmetry was looked for, except any that an order of spins or orbitals brings, so the crystal may be unstable against one.", "Through its 6 Br, In1 shares faces with 2 In, edges with 2 In, and corners with 4 In (In–Br–In 107 to 121°) and 6 Ti. Through its 7 Br, In2 shares a face with 1 In, edges with 4 In and 3 Ti, and corners with 6 In and 1 Ti. Through its 6 Br, Ti shares edges with 6 In, and corners with 8 In.", "The magnetic order is undecided, since the lowest states are too close to rank with confidence. The spins lie 7.0 Å or more apart and hardly couple, so they would be paramagnetic at all but the lowest temperatures.", "The gap depends on the order: in r²SCAN+U+rVV10 and on the same k-points, another state, with opposed spins and no net moment, has a gap that is 0.15 eV wider.", "Occupations of the d shells' natural orbitals, out of 1 for each spin, with U = 1.4 eV on Ti: Ti, majority 0.99, 0.31, 0.23, 0.12, 0.11 and minority 0.25, 0.22, 0.09 × 2, 0.06.", "The electrons with a U may settle in several states, and this is the lowest that a search found in this cell.", "The band gap is indirect, from a point near k = (0.5, 0.28, 0) to the zone-boundary point k = (0.5, 0, 0). At their nearest, the two edges' k-points lie 0.20 Å⁻¹ apart. Both edges of the gap belong to the majority spin. The least direct gap within one spin lies at a point near k = (0.5, 0.22, 0). Here k is in the reciprocal axes of the conventional cell."]}, "run_times": {"relaxation_and_ground_state": ["The learned potential PET-MAD, first guess at the structure, which DFT may not use (20 atoms): 21 s on 4 vCPUs (AMD EPYC).", "r²SCAN+U+rVV10 single point, 19 runs (spin-polarised): from 13 s (20 atoms, 18 k-points, light settings) to 1.9 min (40 atoms, 16 k-points, light settings) on 16 vCPUs (Intel Xeon), summing to 9.8 min.", "r²SCAN+U+rVV10 single point, 4 runs (20 atoms, 12 k-points, light settings): from 12 s to 46 s (spin-polarised) on 4 vCPUs (Intel Xeon), summing to 2.3 min.", "r²SCAN+U+rVV10 search for the lowest filling of the orbitals, 3 runs (20 atoms, 4 k-points, spin-polarised, light settings): 71 s to 15 min each on 4 vCPUs (Intel Xeon), summing to 25 min.", "r²SCAN+U+rVV10 relaxation, 6 runs (spin-polarised): from 12 s (20 atoms, 12 k-points, 2 steps) to 98 s (40 atoms, 36 k-points, 2 steps) on 16 vCPUs (Intel Xeon), summing to 5.0 min.", "r²SCAN+U+rVV10 single point with band energies, 3 runs (20 atoms, 72 k-points, spin-polarised): from 43 s (bands at 53 k-points) to 1.9 min (bands at 70 k-points) on 16 vCPUs (Intel Xeon), summing to 3.5 min.", "Together these used 6.7 vCPU-hours."]}}